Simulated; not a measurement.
{"formula": "Sc2HfAlC", "space_group": "P4/mmm", "property": "relaxed structure and formation energy", "method": {"name": "r²SCAN", "program": "dft", "known_error": "On alloys and other crystals with few anions or none in our tests, it missed measured formation enthalpies by 0.05 eV per atom and volumes by 1.5% on average. Its competing phases and elements may have used any of our builds. Put on one zero, their energies agreed within 0.13 meV per atom in nine of ten, but about one magnetic run in fifty ended in another state."}, "notes": ["A learned potential took the relaxation's first steps, and DFT finished it. No distortion of lower symmetry was looked for, except any that an order of spins or orbitals brings, so the crystal may be unstable against one.", "The values with spin–orbit coupling rest on a further run, with no atom moved. All the others leave it out.", "The hull is built from a list of measured and predicted phases of these elements, in the same method. Most of those were relaxed by a learned potential and then loosely by DFT, which in a few left the potential's cell as it was.", "In our tests the cohesive energies of 22 transition metals missed by 0.4 eV per atom on average, and a compound carries its elements' errors in proportion.", "The states at the Fermi level are averaged over about 0.1 eV.", "Our list of phases has no other structure of this formula, so none was compared."], "structure": {"cell": {"a": 4.466, "c": 4.481}, "sites": [["Sc", "2e", 0, 0.5, 0.5], ["Hf", "1a", 0, 0, 0], ["Al", "1c", 0.5, 0.5, 0], ["C", "1b", 0, 0, 0.5]], "relaxed_in": "r²SCAN", "before_relaxation": {"source": "a calculated one from the Alexandria database", "space_group": "P4/mmm", "cell": {"a": 4.478, "c": 4.496}, "sites": [["Sc", "2e", 0, 0.5, 0.5], ["Hf", "1a", 0, 0, 0], ["Al", "1c", 0.5, 0.5, 0], ["C", "1b", 0, 0, 0.5]]}}, "values": {"formation_energy_eV_per_atom": -0.66, "energy_above_hull_meV_per_atom": 31, "cohesive_energy_eV_per_atom": 5.78, "band_gap_eV": 0.0, "states_at_fermi_level_per_eV_per_atom": 0.37, "unenhanced_sommerfeld_coefficient_mJ_per_K2_per_mol_of_atoms": 0.87, "density_g_per_cm3": 5.71, "volume_Å3_per_atom": 17.88, "magnetic_order": "none", "formation_energy_with_spin_orbit_eV_per_atom": -0.659, "band_gap_with_spin_orbit_eV": 0.0, "states_at_fermi_level_with_spin_orbit_per_eV_per_atom": 0.37, "dimensions_of_bonding": 3, "is_polar": false, "nearest_neighbours_Å": {"Sc–C": 2.23, "Hf–C": 2.24, "Hf–Al": 3.16}, "neighbours": {"Sc": "2 C at 2.23 Å (180° apart), 4 Sc at 3.16 Å, 4 Hf at 3.16 Å and 4 Al at 3.16 Å", "Hf": "2 C at 2.24 Å (180° apart), 4 Al at 3.16 Å and 8 Sc at 3.16 Å", "Al": "4 Hf at 3.16 Å and 8 Sc at 3.16 Å [cuboctahedron]", "C": "4 Sc at 2.23 Å and 2 Hf at 2.24 Å [CSc₄Hf₂ octahedron]"}, "lowest_mixture_of_other_formulas": [{"formula": "Sc3AlC", "space_group": "Pm-3m", "share_of_atoms": 0.667, "formation_energy_eV_per_atom": -0.695, "structure_is_from": "the Materials Project"}, {"formula": "Hf3AlC", "space_group": "Cmcm", "share_of_atoms": 0.333, "formation_energy_eV_per_atom": -0.683, "structure_is_from": "Alexandria"}], "energy_above_that_mixture_meV_per_atom": 31}, "notes_on_the_results": {"notes": ["The formation energy is relative to hcp Sc (ferromagnetic in r²SCAN, unlike the real metal; the moments lower that metal by about 40 meV per Sc atom), hcp Hf, fcc Al and graphite.", "No lower state came from starting with parallel spins."]}, "run_times": {"relaxation_and_ground_state": ["The learned potential PET-MAD, first guess at the structure, which DFT may not use (5 atoms): 12 s on 4 vCPUs (AMD EPYC).", "r²SCAN single point, 5 runs (5 atoms): from 11 s (5×5×5 k-mesh, spin-polarised) to 17 s (360 k-points, spin-polarised, light settings) on 4 vCPUs (Intel Xeon), summing to 67 s.", "r²SCAN relaxation (5 atoms, 432 k-points, 4 steps): 20 s on 4 vCPUs (Intel Xeon).", "r²SCAN single point with band energies (5 atoms, 490 k-points, bands at 224 k-points): 16 s on 4 vCPUs (Intel Xeon).", "r²SCAN single point with density of states (5 atoms, 250 k-points, 2,000-point k-mesh for the density of states): 15 s on 4 vCPUs (Intel Xeon).", "r²SCAN+SOC single point with density of states (5 atoms, 250 k-points, 2,000-point k-mesh for the density of states): 15 s on 16 vCPUs (Intel Xeon).", "Together these used 13 vCPU-minutes."]}}